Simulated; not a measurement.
{"formula": "PbTiO3", "space_group": "Pm-3m", "property": "infrared spectrum", "method": {"name": "r²SCAN, from the harmonic vibrations at Γ and the Born charges", "program": "dft", "known_error": "In our tests of r²SCAN on 200 measured infrared and Raman lines of 41 crystals, half of the frequencies were within 1.6% and nine in ten within 7%, soft ones worst, but no intensity was compared with a measurement."}, "notes": ["By symmetry, the optical modes are 3T1u, seen in infrared spectra alone; and T2u, seen in neither.", "The lines are at their harmonic, transverse frequencies, and a negative one is imaginary. Stability away from Γ wasn't calculated. Intensities are areas, averaged over directions and for a mole of the formula as it's written. A relative one has the largest as 100, and is null where symmetry forbids the line. Only the main shares of the kinetic energy are given. A line with no motion named may still stretch bonds.", "The values leave out spin–orbit coupling.", "The remaining notes are on the crystal's structure and ground state.", "A real form can lie above another if it is made at high pressure or temperature. DFT can also misrank two forms, as r²SCAN puts rutile above anatase, and hcp Co above bcc.", "The gap in r²SCAN is typically 20 to 30% too narrow, by our tests."], "caution": "Some of these results are doubtful; see the notes after them.", "values": {"infrared_active_lines": 3, "strongest_line_cm-1": null, "as_calculated_for_the_unstable_structure": {"strongest_line_cm-1": null, "its_intensity_km_per_mol": null, "total_intensity_km_per_mol": 11870, "highest_polar_longitudinal_frequency_cm-1": 672, "lines": [{"frequency_cm-1": -172, "symmetry": "T1u", "relative_intensity": 100, "raman_active": false, "kinetic_energy": "O 79%, Ti 16%", "motion": "stretches Ti–O"}, {"frequency_cm-1": 102, "symmetry": "T1u", "relative_intensity": 4, "raman_active": false, "kinetic_energy": "Ti 68%, Pb 26%"}, {"frequency_cm-1": 243, "symmetry": "T2u", "relative_intensity": null, "raman_active": false, "kinetic_energy": "O 100%"}, {"frequency_cm-1": 485, "symmetry": "T1u", "relative_intensity": 10, "raman_active": false, "kinetic_energy": "O 99%", "motion": "stretches Ti–O"}]}}, "structure": {"cell": {"a": 3.935}, "sites": [["Pb", "1a", 0, 0, 0], ["Ti", "1b", 0.5, 0.5, 0.5], ["O", "3c", 0, 0.5, 0.5]], "relaxed_in": "r²SCAN", "starting_structure": "a measured one from the Crystallography Open Database"}, "ground_state": {"method": "r²SCAN", "program": "dft", "energy_above_hull_meV_per_atom": 30, "magnetic_order": "none"}, "notes_on_the_results": {"notes": ["The mode at 172i cm⁻¹ would give the strongest line if its frequency were real. No line or strength counts as a value, since the structure is unstable.", "The Born charges, as means over directions and each element's atoms, are 3.87 for Pb, 7.09 for Ti and −3.65 for O.", "An imaginary frequency means that in r²SCAN the crystal would distort along that vibration. Moving the atoms along the vibration at 172i cm⁻¹ would lower the space group to P4mm, R3m or Amm2, or further, depending on how its components are combined.", "The remaining notes are on the crystal's structure and ground state.", "The crystal lies 30 meV per atom above another structure of this formula, a measured one (COD 2107521) in space group P4mm."]}, "run_times": {"this_property": ["r²SCAN DFPT Γ-point phonons, permittivity and Born charges with their ground state (5 atoms, 256 k-points, 256-point k-mesh for the field's response in a reduced basis): 56 s on 4 vCPUs (AMD EPYC 9R45)."]}}